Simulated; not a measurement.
{"formula": "Hf4TiPd", "space_group": "P4/mmm", "property": "magnetic moments under pressure", "method": {"name": "r²SCAN, from cells of slightly less and more volume with the shape and atoms relaxed, at 0 K", "program": "dft", "known_error": "In our tests of r²SCAN on three strongly magnetic metals, the net moment's fall with pressure was within 12% of the measured one in two of them, but three times too small in YFe₂, and in 29 crystals whose d ln m/d ln V was 1 or more, another meta-GGA found no magnetic order in half, and typically differed by a factor of two in the rest."}, "notes": ["The values leave out spin–orbit coupling.", "The remaining notes are on the crystal's structure and ground state.", "r²SCAN can give a metal moments that are too large, or that the real one lacks, and can choose the wrong order."], "caution": "Some of these results are doubtful; see the notes after them.", "values": {"log_moment_slope_with_log_volume": null, "hydrostatic_bulk_modulus_GPa": 103}, "structure": {"cell": {"a": 3.236, "c": 11.538}, "sites": [["Hf", "2g", 0, 0, 0.35], ["Hf", "2h", 0.5, 0.5, 0.1726], ["Ti", "1a", 0, 0, 0], ["Pd", "1d", 0.5, 0.5, 0.5]], "relaxed_in": "r²SCAN", "starting_structure": "a calculated one from the Alexandria database"}, "ground_state": {"method": "r²SCAN", "program": "dft", "energy_above_hull_meV_per_atom": 63, "magnetic_order": "antiferromagnetic"}, "notes_on_the_results": {"notes": ["With 2% less and more volume (steps of 0.02 in ln V), and the shape and atoms relaxed, in the same magnetic order, the pressure changes by +2.02 and −2.10 GPa, which is a bulk modulus of 103 GPa. Each 1% of volume changes a by −0.08% and c by 1.16%.", "The integral of the spin density's size, which is 0.34 μB per atom, changes by +0.87% when squeezed and by +0.09% when stretched. Those make no single slope, as where the spin state changes. The squeezed side alone gives a d ln m/d ln V of −0.43 and the stretched side 0.04, and neither counts as a result.", "Its elastic constants give a hydrostatic bulk modulus of 96.9 GPa instead, so the modulus and any slopes are rough."]}, "run_times": {"this_property": ["r²SCAN relaxation in a fixed cell, 7 runs (12 atoms, 384 k-points, spin-polarised): from 73 s (3 steps) to 2.2 min (4 steps) on 16 vCPUs (Intel Xeon), summing to 12 min."]}}